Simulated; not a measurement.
{"formula": "Cu2ZnGeS4", "space_group": "I-4", "property": "thermal expansion", "method": {"name": "the quasi-harmonic approximation to first order (Grüneisen's relation), by finite displacements in r²SCAN", "program": "The DFT code for the forces and stresses, with our own scripts for the phonons and their sums", "known_error": "In our test of r²SCAN on 31 insulators without moments, mostly simple and all bonded in three dimensions, the mean coefficient near 300 K was typically 9% from the measured one, and nine in ten were within 20%, while the seven whose axes were compared, all uniaxial, were typically 1 × 10⁻⁶/K off along an axis and 4 at worst, which a crystal that expands more may exceed."}, "notes": ["The phonons are frozen waves at 3 special wavevectors, in supercells of up to 32 atoms, with the crystal pulled and pushed by up to 0.8%.", "The modes and the stiffness are kept as at 0 K, so above 300 K a real crystal's coefficient usually rises further than these do.", "The full quasi-harmonic approximation, which lets the crystal soften as it swells and here, as a simplification, takes each frequency as a straight line in the strain, tends to overshoot in insulators.", "The listed modes are at the volume of 0 K, and their Grüneisen parameters are for pressure from all sides. A single mode's is less sure than a group's, above all at a low frequency.", "Left out are defects, melting and other changes of phase, and any anharmonicity beyond the modes' shift with strain.", "A mean coefficient is over the directions, and at one temperature unless a range is named. The bulk moduli are Reuss's bound. Those at 0 and 300 K are the static lattice's at those temperatures' volumes, so they have only the softening that comes from swelling. The modes are grouped by frequency, and their Grüneisen parameters are weighted by heat capacity. Those, the thermal pressures and any compliances are at the volume of 0 K with zero-point motion, and the mean coefficient is the thermal pressure over three times the modulus there.", "Wavevectors q are in the reciprocal axes of the conventional cell.", "The remaining notes are on the crystal's structure and ground state.", "r²SCAN puts Cu's and Ag's filled d levels too high, so such a compound's gap is typically 0.6 to 1.1 eV too narrow, and can close."], "structure": {"cell": {"a": 5.308, "c": 10.526}, "sites": [["Cu", "2a", 0, 0, 0], ["Cu", "2c", 0, 0.5, 0.25], ["Zn", "2b", 0, 0, 0.5], ["Ge", "2d", 0, 0.5, 0.75], ["S", "8g", 0.2423, 0.2501, 0.8729]], "relaxed_in": "r²SCAN", "starting_structure": "a calculated one from the Materials Cloud three-dimensional crystals database, as copied in the data set Massive Atomic Diversity"}, "values": {"mean_linear_expansion_at_300_K_1e-6_per_K": 10.0, "expansion_by_axis_at_300_K_1e-6_per_K": {"a": 11.3, "b": 11.3, "c": 7.5}, "thermal_pressure_by_axis_at_300_K_MPa_per_K": {"a": 2.5, "b": 2.5, "c": 2.3}, "compliances_at_0_K_per_TPa": {"S11 + S12": 10.2, "S13": -5.98, "S33": 15.9}, "mean_linear_expansion_by_temperature_1e-6_per_K": {"100 K": 4.6, "200 K": 8.6, "300 K": 10.0, "400 K": 10.6, "500 K": 10.9, "700 K": 11.2, "1000 K": 11.3, "1300 K": 11.4}, "mean_linear_expansion_from_300_to_1000_K_1e-6_per_K": 11.0, "fully_quasi_harmonic_expansion_at_300_K_1e-6_per_K": 10.5, "mean_gruneisen_parameter_at_300_K": 1.21, "mean_frequency_by_third_of_the_modes_cm-1": {"lowest": 86, "middle": 213, "highest": 334}, "gruneisen_parameter_by_third_of_the_modes": {"lowest": 0.4, "middle": 1.8, "highest": 1.5}, "part_of_mean_expansion_by_third_of_the_modes_1e-6_per_K": {"lowest": 1.2, "middle": 5.1, "highest": 3.8}, "thermal_pressure_at_300_K_MPa_per_K": 2.4, "zero_point_swelling_percent_of_volume": 0.62, "volume_at_300_K_Å3_per_atom": 18.75, "density_at_300_K_g_per_cm3": 4.35, "static_bulk_modulus_GPa": 83, "bulk_modulus_at_0_K_GPa": 81, "bulk_modulus_at_300_K_GPa": 79, "heat_capacity_at_constant_pressure_at_300_K_J_per_K_mol_atoms": 22.8, "specific_heat_at_300_K_J_per_g_K": 0.463, "calculated_wavevectors": [{"at": "q = (0, 0, 1/2)", "percent_of_zone": 25.0, "modes_as_cm-1_and_gruneisen_parameter": [[49, 0.1], [49, 0.1], [75, 1.6], [80, -0.1], [80, -0.1], [94, 0.4], [105, 1.0], [108, 0.4], [108, 0.4], [167, 2.1], [167, 2.1], [178, 1.24], [260, 2.04], [264, 2.18], [264, 2.18], [294, 1.74], [298, 1.71], [298, 1.71], [306, 1.5], [330, 1.52], [339, 1.51], [357, 1.44], [357, 1.44], [385, 1.26]]}, {"at": "q = (1/2, 0, 0)", "percent_of_zone": 50.0, "modes_as_cm-1_and_gruneisen_parameter": [[71, -0.2], [75, 0.2], [77, 0.2], [80, 0.1], [95, 0.8], [104, 1.2], [109, 1.2], [113, 0.8], [132, 1.8], [157, 1.5], [164, 1.7], [173, 1.35], [245, 2.4], [273, 2.05], [275, 1.95], [279, 1.83], [289, 1.66], [302, 1.7], [318, 1.55], [323, 1.55], [330, 1.57], [355, 1.44], [373, 1.38], [377, 1.33]]}, {"at": "q = (1/2, 1/2, 1/2)", "percent_of_zone": 25.0, "modes_as_cm-1_and_gruneisen_parameter": [[68, -0.5], [74, 0.0], [75, 0.0], [76, -0.1], [81, 0.6], [90, 0.6], [94, 0.3], [99, 0.2], [147, 2.0], [158, 1.8], [168, 1.6], [177, 1.39], [255, 2.31], [258, 2.18], [266, 2.01], [282, 1.84], [284, 1.86], [303, 1.65], [323, 1.52], [332, 1.54], [339, 1.52], [357, 1.4], [361, 1.35], [371, 1.4]]}]}, "measured": ["Measured on Cu2ZnGeS4 (orthorhombic, Pmn21): density 4.37 g/cm³.", "Measured on Cu2ZnGeS4 (orthorhombic, Pmn21): density 4.35 g/cm³.", "Measured on Cu2ZnGeS4 (tetragonal): density 4.3561 g/cm³ (from lattice parameters, X-ray)."], "ground_state": {"method": "r²SCAN", "program": "dft", "energy_above_hull_meV_per_atom": 0, "magnetic_order": "none"}, "notes_on_the_results": {"notes": ["As a check, a set that samples the zone more coarsely (2 special wavevectors, in supercells of up to 16 atoms) gives a mean coefficient of 10.0 × 10⁻⁶/K and a mean Grüneisen parameter of 1.20, both at 300 K. Along an axis the two sets' coefficients differ by up to 0.1 × 10⁻⁶/K. Both sets were chosen by the learned potentials PET-OMAD and PET-MAD, which give 9.1 and 9.6 × 10⁻⁶/K for the mean coefficient at 300 K, on structures that the potentials relaxed and DFT didn't.", "In the coarser set of wavevectors, the Grüneisen parameters of the groups of modes differ by up to 0.03, and their mean frequencies by up to 2%.", "Modes with a negative Grüneisen parameter cancel 1% of what the rest adds to the mean coefficient. In the coarser set that share is 1%.", "In DFT the crystal has no imaginary mode at the wavevectors that were calculated for these numbers, near the volume that zero-point motion gives it. It is stable throughout the zone in the learned potentials PET-OMAD, PET-MAD and PET-OMat, on structures that the potentials relaxed and DFT didn't.", "A separate calculation of its harmonic spectrum, by frozen waves, found no imaginary mode at its own wavevectors."]}, "run_times": {"this_property": ["The learned potential PET-OMAD, relaxation, and quasi-harmonic phonons in supercells (8-atom unit cell): 93 s on 4 vCPUs (AMD EPYC).", "The learned potential PET-MAD, relaxation, and quasi-harmonic phonons in supercells (8-atom unit cell): 2.5 min on 4 vCPUs (AMD EPYC).", "The learned potential PET-OMat, relaxation, and quasi-harmonic phonons in supercells (8-atom unit cell): 3.1 min on 4 vCPUs (AMD EPYC).", "r²SCAN single point, 16 runs (8 atoms, 144 k-points): 9 to 12 s each on 4 vCPUs (AMD EPYC), summing to 2.8 min.", "r²SCAN single point, 228 runs: from 7 s (16 atoms, 80 k-points) to 41 s (32 atoms, 48 k-points) on 16 vCPUs, summing to 74 min.", "Together these used 21 vCPU-hours."]}}